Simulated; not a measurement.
{"formula": "C10H13NO3", "space_group": "P-1", "property": "effective masses", "method": {"name": "r²SCAN+rVV10 without spin–orbit coupling or phonons, as the bare bands' conductivity masses, averaged over each edge's carriers at 300 K", "program": "The DFT code and BoltzTraP2 26.3.1"}, "notes": ["A carrier's mass is the harmonic mean over directions.", "The distance to the next band is the least at one k-point, among the states within 0.1 eV of the edge.", "A density-of-states mass gives the effective density of states at 300 K, and can lie under the conductivity mass where a band isn't parabolic.", "Coordinates of k are in the reciprocal axes of the conventional cell.", "The remaining notes are on the crystal's structure and ground state.", "In a crystal of molecules, the gap in r²SCAN+rVV10 was typically 35 to 45% narrower than by G₀W₀ in our tests."], "values": {"electron_mass_mₑ": 9.3, "electron_masses_by_direction_mₑ": {"at 9° from the normal to the ab plane": 3.8, "at 9° from [110]": 29, "at 9° from [1−10]": 41}, "electron_density_of_states_mass_mₑ": 10, "effective_density_of_conduction_states_at_300_K_per_cm3": 8.1e+20, "conduction_bottom_at": "zone-boundary point k = (0, 0.5, 0)", "distance_to_the_next_conduction_band_eV": 0.07, "hole_mass_mₑ": 7.6, "hole_masses_by_direction_mₑ": {"at 15° from b": 4.0, "at 16° from the normal to the ab plane": 10, "at 9° from the normal to the bc plane": 23}, "hole_density_of_states_mass_mₑ": 6.0, "effective_density_of_valence_states_at_300_K_per_cm3": 3.7e+20, "valence_top_at": "zone-boundary point k = (0, 0.5, 0)", "distance_to_the_next_valence_band_eV": 0.06}, "structure": {"cell": {"a": 7.079, "b": 7.04, "c": 9.44, "alpha": 85.18, "beta": 88.06, "gamma": 80.2}, "sites": [["C", "2i", 0.0456, 0.1332, 0.1925], ["C", "2i", 0.0644, 0.0477, 0.3355], ["C", "2i", 0.0588, 0.719, 0.0195], ["C", "2i", 0.1174, 0.767, 0.8791], ["C", "2i", 0.1381, 0.2083, 0.9714], ["C", "2i", 0.1829, 0.6111, 0.1338], ["C", "2i", 0.2604, 0.4069, 0.4916], ["C", "2i", 0.2798, 0.2075, 0.8561], ["C", "2i", 0.3163, 0.7218, 0.8196], ["C", "2i", 0.3461, 0.2687, 0.6116], ["H", "2i", 0.0689, 0.9364, 0.5993], ["H", "2i", 0.1114, 0.5035, 0.1936], ["H", "2i", 0.1239, 0.3732, 0.46], ["H", "2i", 0.2198, 0.7075, 0.2096], ["H", "2i", 0.238, 0.5568, 0.5192], ["H", "2i", 0.3167, 0.5381, 0.0884], ["H", "2i", 0.3302, 0.0421, 0.1192], ["H", "2i", 0.3602, 0.5664, 0.8112], ["H", "2i", 0.3582, 0.3942, 0.3996], ["H", "2i", 0.3305, 0.7942, 0.7139], ["H", "2i", 0.3765, 0.1199, 0.5816], ["H", "2i", 0.418, 0.7669, 0.889], ["H", "2i", 0.4788, 0.304, 0.649], ["O", "2i", 0.2168, 0.9619, 0.3854], ["O", "2i", 0.2068, 0.275, 0.7295], ["O", "2i", 0.4506, 0.1499, 0.8752], ["N", "2i", 0.1981, 0.1222, 0.1]], "relaxed_in": "r²SCAN+rVV10", "starting_structure": "a measured one from the Crystallography Open Database"}, "ground_state": {"method": "r²SCAN+rVV10", "program": "dft", "energy_above_hull_meV_per_atom": 163, "magnetic_order": "none"}, "notes_on_the_results": {"notes": ["The remaining notes are on the crystal's structure and ground state.", "Its volume ends 11% smaller and its cell's c ends 6% shorter than in the measured structure from which it began. The calculation leaves out thermal and zero-point expansion."], "on_the_method": {"known_error": "We have no test on crystals of molecules or on bands as narrow as its electrons' and holes', whose masses depend strongly on the functional, and whose real carriers often hop as small polarons."}}, "run_times": {"this_property": ["r²SCAN+rVV10 single point with band energies, 4 runs (54 atoms, 24 k-points): from 14 s (bands at 62 k-points) to 36 s (bands at 320 k-points) on 16 vCPUs (AMD EPYC), summing to 2.0 min.", "BoltzTraP2, band interpolation and Boltzmann transport (54 atoms, 5 bands, 327 irreducible k-points): 3 s on 4 vCPUs (Intel Xeon).", "Together these used 32 vCPU-minutes."]}}